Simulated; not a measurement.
{"formula": "CoRh2O4", "space_group": "Fd-3m", "property": "refractive index and optical absorption", "method": {"name": "r²SCAN+U by independent particles, moved to HSE06's gap, without excitons, local fields, phonons or spin–orbit coupling", "program": "dft", "known_error": "We have no test on magnets, and in our tests on 54 other crystals with direct gaps over 1.2 eV, it missed the refractive index measured below the gap by 3% on average."}, "notes": ["The onsets share the error of HSE06's gap. In our tests on 44 magnetic insulators of 3d metals, HSE06 missed the measured gap, mostly an edge of absorption, by 0.7 eV on average, and was usually too wide.", "The remaining notes are on the crystal's structure and ground state.", "In our tests on oxides, the gap in r²SCAN with a U missed measured ones by 0.5 eV on average, and was about as often too wide as too narrow.", "r²SCAN+U can choose the wrong magnetic order, or give one to a crystal that really has none."], "caution": "Some of these results are doubtful; see the notes after them.", "structure": {"origin_choice": 2, "cell": {"a": 8.528}, "sites": [["Co", "8a", 0.125, 0.125, 0.125], ["Rh", "16d", 0.5, 0.5, 0.5], ["O", "32e", 0.26, 0.26, 0.26]], "relaxed_in": "r²SCAN+U (U = 2.3 eV on Co)", "starting_structure": "a calculated one from the Materials Project"}, "values": {"refractive_index_at_long_wavelengths": 2.53, "electronic_permittivity": 6.42, "refractive_index_at_589_nm": 2.72, "abbe_number": null, "onset_of_direct_absorption_at_1_per_μm_eV": 2.75, "onset_above_band_gap_eV": 0.03, "onset_of_direct_absorption_at_10_per_μm_eV": 2.9, "direct_absorption_at_589_nm_per_μm": 0, "efficiency_of_an_ideal_solar_cell_0.5_μm_thick_by_direct_absorption_percent": 7.9}, "ground_state": {"method": "r²SCAN+U", "program": "dft", "energy_above_hull_meV_per_atom": 0, "magnetic_order": "antiferromagnetic"}, "notes_on_the_results": {"notes": ["Every transition is moved up by 1.44 eV, which makes the least direct gap 2.72 eV, as in HSE06. That is also its band gap.", "The transition across r²SCAN+U's least direct gap, at X, is weak: its Kane energy 2|p|²/m is 0.14 eV, as a mean over polarisations. That is summed over the 2 transitions within about 0.03 eV of the lowest. No transition at that point up to 3.0 eV higher has a mean Kane energy of 1 eV.", "Up to 10 eV, the mean ε₂, smoothed, has peaks of 6.8 at 4.5 eV, 4.8 at 6.4 eV and 9.4 at 7.5 eV.", "The index rises by 0.2175 from 656 to 486 nm, for an Abbe number of 7.9, which doesn't count, since the crystal absorbs at or near those wavelengths.", "Sunlight (AM1.5G) offers 3.8 mA/cm² above the band gap of 2.72 eV, of which a film 500 nm thick on a mirror, with no reflection at its front, absorbs 3.6. With only the radiative loss of a perfect absorber with that gap, a film's efficiency would be 7.9%. That is as uncertain as the absorption near the edge.", "The shift exceeds the gap that it corrects, so the strength of the absorption near the edge is uncertain. Where that absorption is strong, the index is uncertain too, even at long wavelengths. In a magnet one shift for all transitions is crude, and those within an ion's own shell, which colour many such crystals, are missing."]}, "run_times": {"this_property": ["HSE06 single point (14 atoms, 4×4×4 k-mesh, spin-polarised): 49 s on 16 vCPUs (Intel Xeon).", "r²SCAN+U single point with independent-particle optics, 2 runs (14 atoms, 6×6×6 k-mesh, spin-polarised): 26 s (1 k-point for the optics, 48 empty bands) and 3.2 min (67 empty bands) on 4 vCPUs (AMD EPYC).", "Together these used 28 vCPU-minutes."]}}